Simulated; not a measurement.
{"material": "amorphous Y₀.₇La₀.₃O₀.₉₁N₀.₃₉ on GaN", "family": "amorphous insulators on GaN and silicon carbide", "design": {"channel": "GaN", "host": "Y", "guest": "La", "share": 0.3, "nitrogen": 0.3}, "what": "one periodic stack of partly crystallised Y₀.₇La₀.₃O₀.₉₁N₀.₃₉ and GaN(0001), with two interfaces", "formula": "Ga120La13Y30H18N139O45", "method": "Quenched from the melt with the learned potential PET-MAD, and partly relaxed in r²SCAN with the channel's inner planes held. The barriers use this stack's line-up, HSE06 edges for the channel, and dielectric-dependent PBE0 edges for the vibrating glass. The channel is two mirrored halves, whose backs are capped with hydrogen and face each other across a gap.", "check_against_measurements": {"summary": "Barriers for holes were compared with 18 photoemission values from three groups, mostly of simple oxides on GaN. A change of insulator within one group's values was 0.63 eV off, against 1.03 eV for predicting no change, but among the metal oxides alone it was hardly better than predicting no change. Barriers for electrons failed the same check (1.6 eV off, no better than no change), and oxynitrides, the interface's own dipole and the other properties are unchecked.", "properties": {"barrier for holes": {"bar": "missed, with an error in a change of 0.63 eV, where 0.5 was allowed and predicting no change gives 1.03", "least_change_taken_as_resolved": "0.65 eV"}}, "failed": {"barrier for electrons": "an error in a change of 1.63 eV, against a bar of 0.50 and 1.60 for predicting no change"}}, "known_limit": "Against 12 measured cases on GaN and SiC, ten of this method's conduction edges were within about 0.8 eV, as often high as low. MgO's was about 3 eV too low, and that of an oxide of Al and Ti 1.5 eV too high. So a change in the barrier for electrons between insulators was no better than predicting none.", "caveats": ["By our own rule, a cell is partly crystallised if its cations' strongest Bragg peak is over half a perfect crystal's. Glassy ones have 0.15 to 0.4 of it, and some lie between.", "The hybrid's gaps of these glasses can miss those of real films by about 2 eV either way. Silica's is 9.9 eV against a measured 8.9 (Afanas'ev and Stesmans, 2000), and MgO's barriers on GaN are 2.3 eV for holes and 0.1 for electrons, against a measured 1.2 and 2.8 (Supardan and colleagues, 2019)."], "quench_ps": 13.8, "partly_crystallised": true, "strongest_bragg_peak_of_the_cations": 0.625, "barriers_ev": {"electrons": 0.3, "holes": -0.093}, "r2scan_gap_at_one_k_point_ev": 1.793, "largest_force_left_ev_angstrom": 0.091, "structure_from_learned_potential": {"lattice_angstrom": [[9.567, 5.524, 0.0], [-9.567, 5.524, 0.0], [0.0, 0.0, 47.536]], "sites_fractional": [["Ga", 0.0131, 0.4863, 0.5925], ["Ga", 0.1526, 0.8222, 0.589], ["Ga", 0.0025, 0.0182, 0.5901], ["Ga", 0.1835, 0.342, 0.5917], ["Ga", 0.3386, 0.687, 0.5917], ["Ga", 0.3347, 0.1524, 0.5913], ["Ga", 0.4695, 0.4828, 0.5927], ["Ga", 0.6687, 0.8253, 0.5923], ["Ga", 0.523, 0.0072, 0.5919], ["Ga", 0.6723, 0.3539, 0.5896], ["Ga", 0.8341, 0.67, 0.5827], ["Ga", 0.8115, 0.155, 0.5902], ["N", 0.1629, 0.662, 0.5764], ["N", 0.3362, 0.9869, 0.5781], ["N", 0.1768, 0.1702, 0.5771], ["N", 0.3307, 0.5157, 0.575], ["N", 0.512, 0.839, 0.5768], ["N", 0.494, 0.3301, 0.578], ["N", 0.656, 0.6522, 0.5781], ["N", 0.8276, 0.9953, 0.5769], ["N", 0.6653, 0.1836, 0.5748], ["N", 0.8481, 0.5078, 0.5772], ["N", 0.9967, 0.8447, 0.5759], ["N", 0.9986, 0.3155, 0.5776], ["Ga", 0.1666, 0.6651, 0.5358], ["Ga", 0.3349, 0.9985, 0.5364], ["Ga", 0.1685, 0.168, 0.5359], ["Ga", 0.3327, 0.5022, 0.5352], ["Ga", 0.5009, 0.8336, 0.5359], ["Ga", 0.4988, 0.3328, 0.5362], ["Ga", 0.6623, 0.6648, 0.5356], ["Ga", 0.8323, 0.9992, 0.5358], ["Ga", 0.6661, 0.1682, 0.5348], ["Ga", 0.8358, 0.4987, 0.5351], ["Ga", 0.0016, 0.8368, 0.5345], ["Ga", 0.0002, 0.3307, 0.5363], ["N", 0.0, 0.5, 0.5221], ["N", 0.1667, 0.8333, 0.5221], ["N", 0.0, 0.0, 0.5221], ["N", 0.1667, 0.3333, 0.5221], ["N", 0.3333, 0.6667, 0.5221], ["N", 0.3333, 0.1667, 0.5221], ["N", 0.5, 0.5, 0.5221], ["N", 0.6667, 0.8333, 0.5221], ["N", 0.5, 0.0, 0.5221], ["N", 0.6667, 0.3333, 0.5221], ["N", 0.8333, 0.6667, 0.5221], ["N", 0.8333, 0.1667, 0.5221], ["Ga", 0.0, 0.5, 0.481], ["Ga", 0.1667, 0.8333, 0.481], ["Ga", 0.0, 0.0, 0.481], ["Ga", 0.1667, 0.3333, 0.481], ["Ga", 0.3333, 0.6667, 0.481], ["Ga", 0.3333, 0.1667, 0.481], ["Ga", 0.5, 0.5, 0.481], ["Ga", 0.6667, 0.8333, 0.481], ["Ga", 0.5, 0.0, 0.481], ["Ga", 0.6667, 0.3333, 0.481], ["Ga", 0.8333, 0.6667, 0.481], ["Ga", 0.8333, 0.1667, 0.481], ["N", 0.1667, 0.6667, 0.4675], ["N", 0.3333, 1.0, 0.4675], ["N", 0.1667, 0.1667, 0.4675], ["N", 0.3333, 0.5, 0.4675], ["N", 0.5, 0.8333, 0.4675], ["N", 0.5, 0.3333, 0.4675], ["N", 0.6667, 0.6667, 0.4675], ["N", 0.8333, 1.0, 0.4675], ["N", 0.6667, 0.1667, 0.4675], ["N", 0.8333, 0.5, 0.4675], ["N", 0.0, 0.8333, 0.4675], ["N", 1.0, 0.3333, 0.4675], ["Ga", 0.1667, 0.6667, 0.4263], ["Ga", 0.3333, 1.0, 0.4263], ["Ga", 0.1667, 0.1667, 0.4263], ["Ga", 0.3333, 0.5, 0.4263], ["Ga", 0.5, 0.8333, 0.4263], ["Ga", 0.5, 0.3333, 0.4263], ["Ga", 0.6667, 0.6667, 0.4263], ["Ga", 0.8333, 1.0, 0.4263], ["Ga", 0.6667, 0.1667, 0.4263], ["Ga", 0.8333, 0.5, 0.4263], ["Ga", 0.0, 0.8333, 0.4263], ["Ga", 1.0, 0.3333, 0.4263], ["N", 0.0, 0.5, 0.4129], ["N", 0.1667, 0.8333, 0.4129], ["N", 0.0, 0.0, 0.4129], ["N", 0.1667, 0.3333, 0.4129], ["N", 0.3333, 0.6667, 0.4129], ["N", 0.3333, 0.1667, 0.4129], ["N", 0.5, 0.5, 0.4129], ["N", 0.6667, 0.8333, 0.4129], ["N", 0.5, 0.0, 0.4129], ["N", 0.6667, 0.3333, 0.4129], ["N", 0.8333, 0.6667, 0.4129], ["N", 0.8333, 0.1667, 0.4129], ["Ga", 0.0, 0.5, 0.3717], ["Ga", 0.1667, 0.8333, 0.3717], ["Ga", 0.0, 0.0, 0.3717], ["Ga", 0.1667, 0.3333, 0.3717], ["Ga", 0.3333, 0.6667, 0.3717], ["Ga", 0.3333, 0.1667, 0.3717], ["Ga", 0.5, 0.5, 0.3717], ["Ga", 0.6667, 0.8333, 0.3717], ["Ga", 0.5, 0.0, 0.3717], ["Ga", 0.6667, 0.3333, 0.3717], ["Ga", 0.8333, 0.6667, 0.3717], ["Ga", 0.8333, 0.1667, 0.3717], ["N", 0.1667, 0.6667, 0.3582], ["N", 0.3333, 1.0, 0.3582], ["N", 0.1667, 0.1667, 0.3582], ["N", 0.3333, 0.5, 0.3582], ["N", 0.5, 0.8333, 0.3582], ["N", 0.5, 0.3333, 0.3582], ["N", 0.6667, 0.6667, 0.3582], ["N", 0.8333, 1.0, 0.3582], ["N", 0.6667, 0.1667, 0.3582], ["N", 0.8333, 0.5, 0.3582], ["N", 0.0, 0.8333, 0.3582], ["N", 1.0, 0.3333, 0.3582], ["H", 0.3333, 1.0, 0.3368], ["H", 0.1667, 0.1667, 0.3368], ["H", 0.3333, 0.5, 0.3368], ["H", 0.5, 0.8333, 0.3368], ["H", 0.6667, 0.6667, 0.3368], ["H", 0.6667, 0.1667, 0.3368], ["H", 0.8333, 0.5, 0.3368], ["H", 0.0, 0.8333, 0.3368], ["H", 1.0, 0.3333, 0.3368], ["Ga", 0.9891, 0.4944, 0.9993], ["Ga", 0.1773, 0.8395, 0.9939], ["Ga", 0.0007, 0.004, 0.0068], ["Ga", 0.1715, 0.3461, 0.9984], ["Ga", 0.3343, 0.6681, 0.0055], ["Ga", 0.3237, 0.1671, 0.9956], ["Ga", 0.5151, 0.4969, 0.9978], ["Ga", 0.6584, 0.8281, 0.0011], ["Ga", 0.508, 0.0247, 0.9977], ["Ga", 0.6598, 0.3243, 0.0052], ["Ga", 0.8388, 0.6788, 0.0002], ["Ga", 0.8511, 0.1661, 0.9973], ["N", 0.1621, 0.6644, 0.0114], ["N", 0.3332, 0.0054, 0.0118], ["N", 0.1658, 0.1763, 0.0136], ["N", 0.3465, 0.5054, 0.013], ["N", 0.4968, 0.844, 0.0127], ["N", 0.4922, 0.3237, 0.0143], ["N", 0.6688, 0.6677, 0.0142], ["N", 0.8279, 0.9936, 0.0147], ["N", 0.684, 0.1701, 0.0146], ["N", 0.8276, 0.5032, 0.0132], ["N", 0.0117, 0.8397, 0.0134], ["N", 0.0035, 0.338, 0.0133], ["Ga", 0.1646, 0.6671, 0.0541], ["Ga", 0.3329, 0.0009, 0.053], ["Ga", 0.1692, 0.1697, 0.0549], ["Ga", 0.3353, 0.4993, 0.0547], ["Ga", 0.5007, 0.8366, 0.0548], ["Ga", 0.4975, 0.3317, 0.055], ["Ga", 0.6666, 0.6661, 0.0548], ["Ga", 0.8315, 0.9997, 0.0556], ["Ga", 0.6689, 0.1656, 0.0552], ["Ga", 0.8332, 0.5009, 0.0549], ["Ga", 0.0023, 0.833, 0.0549], ["Ga", 0.0, 0.3333, 0.0542], ["N", 0.0, 0.5, 0.0681], ["N", 0.1667, 0.8333, 0.0681], ["N", 0.0, 0.0, 0.0681], ["N", 0.1667, 0.3333, 0.0681], ["N", 0.3333, 0.6667, 0.0681], ["N", 0.3333, 0.1667, 0.0681], ["N", 0.5, 0.5, 0.0681], ["N", 0.6667, 0.8333, 0.0681], ["N", 0.5, 0.0, 0.0681], ["N", 0.6667, 0.3333, 0.0681], ["N", 0.8333, 0.6667, 0.0681], ["N", 0.8333, 0.1667, 0.0681], ["Ga", 0.0, 0.5, 0.1093], ["Ga", 0.1667, 0.8333, 0.1093], ["Ga", 0.0, 0.0, 0.1093], ["Ga", 0.1667, 0.3333, 0.1093], ["Ga", 0.3333, 0.6667, 0.1093], ["Ga", 0.3333, 0.1667, 0.1093], ["Ga", 0.5, 0.5, 0.1093], ["Ga", 0.6667, 0.8333, 0.1093], ["Ga", 0.5, 0.0, 0.1093], ["Ga", 0.6667, 0.3333, 0.1093], ["Ga", 0.8333, 0.6667, 0.1093], ["Ga", 0.8333, 0.1667, 0.1093], ["N", 0.1667, 0.6667, 0.1227], ["N", 0.3333, 1.0, 0.1227], ["N", 0.1667, 0.1667, 0.1227], ["N", 0.3333, 0.5, 0.1227], ["N", 0.5, 0.8333, 0.1227], ["N", 0.5, 0.3333, 0.1227], ["N", 0.6667, 0.6667, 0.1227], ["N", 0.8333, 1.0, 0.1227], ["N", 0.6667, 0.1667, 0.1227], ["N", 0.8333, 0.5, 0.1227], ["N", 0.0, 0.8333, 0.1227], ["N", 1.0, 0.3333, 0.1227], ["Ga", 0.1667, 0.6667, 0.1639], ["Ga", 0.3333, 1.0, 0.1639], ["Ga", 0.1667, 0.1667, 0.1639], ["Ga", 0.3333, 0.5, 0.1639], ["Ga", 0.5, 0.8333, 0.1639], ["Ga", 0.5, 0.3333, 0.1639], ["Ga", 0.6667, 0.6667, 0.1639], ["Ga", 0.8333, 1.0, 0.1639], ["Ga", 0.6667, 0.1667, 0.1639], ["Ga", 0.8333, 0.5, 0.1639], ["Ga", 0.0, 0.8333, 0.1639], ["Ga", 1.0, 0.3333, 0.1639], ["N", 0.0, 0.5, 0.1774], ["N", 0.1667, 0.8333, 0.1774], ["N", 0.0, 0.0, 0.1774], ["N", 0.1667, 0.3333, 0.1774], ["N", 0.3333, 0.6667, 0.1774], ["N", 0.3333, 0.1667, 0.1774], ["N", 0.5, 0.5, 0.1774], ["N", 0.6667, 0.8333, 0.1774], ["N", 0.5, 0.0, 0.1774], ["N", 0.6667, 0.3333, 0.1774], ["N", 0.8333, 0.6667, 0.1774], ["N", 0.8333, 0.1667, 0.1774], ["Ga", 0.0, 0.5, 0.2185], ["Ga", 0.1667, 0.8333, 0.2185], ["Ga", 0.0, 0.0, 0.2185], ["Ga", 0.1667, 0.3333, 0.2185], ["Ga", 0.3333, 0.6667, 0.2185], ["Ga", 0.3333, 0.1667, 0.2185], ["Ga", 0.5, 0.5, 0.2185], ["Ga", 0.6667, 0.8333, 0.2185], ["Ga", 0.5, 0.0, 0.2185], ["Ga", 0.6667, 0.3333, 0.2185], ["Ga", 0.8333, 0.6667, 0.2185], ["Ga", 0.8333, 0.1667, 0.2185], ["N", 0.1667, 0.6667, 0.232], ["N", 0.3333, 1.0, 0.232], ["N", 0.1667, 0.1667, 0.232], ["N", 0.3333, 0.5, 0.232], ["N", 0.5, 0.8333, 0.232], ["N", 0.5, 0.3333, 0.232], ["N", 0.6667, 0.6667, 0.232], ["N", 0.8333, 1.0, 0.232], ["N", 0.6667, 0.1667, 0.232], ["N", 0.8333, 0.5, 0.232], ["N", 0.0, 0.8333, 0.232], ["N", 1.0, 0.3333, 0.232], ["H", 0.3333, 1.0, 0.2535], ["H", 0.1667, 0.1667, 0.2535], ["H", 0.3333, 0.5, 0.2535], ["H", 0.5, 0.8333, 0.2535], ["H", 0.6667, 0.6667, 0.2535], ["H", 0.6667, 0.1667, 0.2535], ["H", 0.8333, 0.5, 0.2535], ["H", 0.0, 0.8333, 0.2535], ["H", 1.0, 0.3333, 0.2535], ["N", 0.0309, 0.2378, 0.7959], ["Y", 0.8914, 0.1976, 0.6527], ["La", 0.9909, 0.4396, 0.7033], ["Y", 0.5642, 0.8631, 0.6561], ["O", 0.5328, 0.1648, 0.7327], ["La", 0.6763, 0.8513, 0.8713], ["N", 0.5249, 0.9208, 0.8967], ["Y", 0.932, 0.6366, 0.8444], ["O", 0.1729, 0.1544, 0.8459], ["N", 0.3591, 0.8548, 0.7894], ["Y", 0.2835, 0.7733, 0.8952], ["O", 0.4364, 0.6237, 0.6804], ["N", 0.7794, 0.2795, 0.6801], ["O", 0.6833, 0.7878, 0.6311], ["Y", 0.6298, 0.3313, 0.813], ["O", 0.5293, 0.2615, 0.9039], ["O", 0.0099, 0.0742, 0.6286], ["N", 0.7983, 0.9961, 0.6833], ["Y", 0.8902, 0.8861, 0.6569], ["Y", 0.6044, 0.6329, 0.814], ["O", 0.4988, 0.7587, 0.8325], ["N", 0.5581, 0.4699, 0.9603], ["N", 0.2627, 0.1606, 0.9569], ["O", 0.7998, 0.8925, 0.9135], ["La", 0.5915, 0.5399, 0.6691], ["O", 0.4536, 0.4995, 0.8982], ["La", 0.9998, 0.0796, 0.7209], ["Y", 0.3512, 0.7478, 0.7495], ["O", 0.1661, 0.5138, 0.7392], ["O", 0.6192, 0.7999, 0.9634], ["O", 0.1976, 0.4166, 0.9619], ["N", 0.1932, 0.8386, 0.954], ["La", 0.9621, 0.0017, 0.8131], ["O", 0.0123, 0.8112, 0.8161], ["O", 0.24, 0.8919, 0.7339], ["O", 0.7682, 0.2558, 0.7956], ["Y", 0.6781, 0.0923, 0.7138], ["Y", 0.2508, 0.8587, 0.6524], ["O", 0.0191, 0.5403, 0.8051], ["N", 0.722, 0.5471, 0.7867], ["Y", 0.6221, 0.4789, 0.8775], ["Y", 0.6626, 0.7418, 0.7494], ["O", 0.6908, 0.425, 0.6279], ["La", 0.2807, 0.3049, 0.7975], ["La", 0.6269, 0.1523, 0.8768], ["O", 0.2553, 0.9553, 0.8928], ["N", 0.11, 0.9868, 0.6854], ["Y", 0.9175, 0.5673, 0.6454], ["Y", 0.2678, 0.3536, 0.869], ["La", 0.6054, 0.9716, 0.8024], ["Y", 0.3454, 0.0396, 0.7707], ["Y", 0.3526, 0.0458, 0.9355], ["Y", 0.3473, 0.378, 0.9388], ["Y", 0.9668, 0.3668, 0.7691], ["Y", 0.2452, 0.5268, 0.6503], ["La", 0.0261, 0.0481, 0.9343], ["O", 0.498, 0.111, 0.8322], ["Y", 0.9958, 0.6589, 0.9373], ["N", 0.6768, 0.0733, 0.6246], ["La", 0.5767, 0.2083, 0.652], ["N", 0.9126, 0.139, 0.9601], ["O", 0.3258, 0.0963, 0.6298], ["O", 0.425, 0.2823, 0.6787], ["Y", 0.9443, 0.3058, 0.8311], ["O", 0.9116, 0.8281, 0.7428], ["O", 0.8944, 0.5189, 0.7407], ["O", 0.2447, 0.2078, 0.7336], ["N", 0.3516, 0.7488, 0.6306], ["O", 0.8914, 0.2202, 0.7328], ["O", 0.4738, 0.2722, 0.7789], ["La", 0.3409, 0.4509, 0.7247], ["O", 0.581, 0.8901, 0.7413], ["O", 0.5888, 0.5319, 0.7214], ["O", 0.1802, 0.4453, 0.842], ["N", 0.4387, 0.5947, 0.7667], ["O", 0.1163, 0.3157, 0.6789], ["O", 0.9264, 0.4647, 0.9611], ["O", 0.1421, 0.2688, 0.9089], ["O", 0.7705, 0.4047, 0.8516], ["O", 0.1838, 0.7416, 0.853], ["O", 0.105, 0.5763, 0.9111], ["Y", 0.2231, 0.1993, 0.6528], ["O", 0.1962, 0.0677, 0.7941], ["Y", 0.6888, 0.6783, 0.9383], ["Y", 0.6768, 0.3475, 0.9393], ["N", 0.3284, 0.4018, 0.6251], ["O", 0.4693, 0.4119, 0.8362], ["O", 0.7338, 0.8524, 0.7919], ["N", 0.0187, 0.4388, 0.6315], ["Y", 0.0148, 0.7725, 0.7079], ["La", 0.6743, 0.0077, 0.9396], ["La", 0.2527, 0.9912, 0.8432], ["O", 0.7901, 0.2488, 0.9147], ["O", 0.7763, 0.5559, 0.9139], ["O", 0.8727, 0.7376, 0.9626], ["N", 0.746, 0.6821, 0.8528], ["Y", 0.94, 0.6787, 0.7765], ["O", 0.1073, 0.6669, 0.6792], ["Y", 0.3332, 0.097, 0.708], ["O", 0.7931, 0.0754, 0.8441], ["Y", 0.0172, 0.362, 0.9318], ["Y", 0.6448, 0.4021, 0.7464], ["Y", 0.2644, 0.6615, 0.8209], ["N", 0.5569, 0.1279, 0.9621], ["N", 0.8361, 0.674, 0.6747], ["O", 0.0655, 0.7703, 0.625], ["O", 0.4595, 0.9856, 0.6775]]}, "structure_after_r2scan": {"lattice_angstrom": [[9.567, 5.524, 0.0], [-9.567, 5.524, 0.0], [0.0, 0.0, 47.536]], "sites_fractional": [["Ga", 0.0108, 0.4822, 0.5926], ["Ga", 0.1503, 0.819, 0.589], ["Ga", 0.0, 0.0142, 0.5903], ["Ga", 0.1814, 0.3385, 0.5917], ["Ga", 0.3362, 0.6836, 0.592], ["Ga", 0.3321, 0.1487, 0.5916], ["Ga", 0.4669, 0.4788, 0.5931], ["Ga", 0.6668, 0.8223, 0.5922], ["Ga", 0.5221, 0.0045, 0.592], ["Ga", 0.6698, 0.3506, 0.59], ["Ga", 0.8323, 0.6674, 0.5831], ["Ga", 0.8102, 0.1528, 0.5902], ["N", 0.1608, 0.6591, 0.5764], ["N", 0.3342, 0.9839, 0.5782], ["N", 0.1744, 0.1666, 0.5773], ["N", 0.3294, 0.5127, 0.5752], ["N", 0.5099, 0.8361, 0.5769], ["N", 0.4917, 0.3269, 0.5781], ["N", 0.6543, 0.6496, 0.578], ["N", 0.8261, 0.993, 0.577], ["N", 0.6642, 0.1816, 0.5749], ["N", 0.8456, 0.5048, 0.5773], ["N", 0.9952, 0.8421, 0.5759], ["N", 0.9971, 0.3127, 0.5774], ["Ga", 0.1664, 0.6647, 0.5359], ["Ga", 0.3347, 0.9981, 0.5365], ["Ga", 0.1683, 0.1676, 0.5361], ["Ga", 0.3327, 0.5021, 0.5354], ["Ga", 0.5007, 0.8334, 0.5361], ["Ga", 0.4984, 0.3325, 0.5364], ["Ga", 0.662, 0.6644, 0.5358], ["Ga", 0.8321, 0.999, 0.5359], ["Ga", 0.666, 0.1682, 0.5349], ["Ga", 0.8357, 0.4986, 0.5353], ["Ga", 0.0013, 0.8366, 0.5346], ["Ga", 0.0, 0.3302, 0.5364], ["N", 0.0, 0.5, 0.5221], ["N", 0.1667, 0.8333, 0.5221], ["N", 0.0, 0.0, 0.5221], ["N", 0.1667, 0.3333, 0.5221], ["N", 0.3333, 0.6667, 0.5221], ["N", 0.3333, 0.1667, 0.5221], ["N", 0.5, 0.5, 0.5221], ["N", 0.6667, 0.8333, 0.5221], ["N", 0.5, 0.0, 0.5221], ["N", 0.6667, 0.3333, 0.5221], ["N", 0.8333, 0.6667, 0.5221], ["N", 0.8333, 0.1667, 0.5221], ["Ga", 0.0, 0.5, 0.481], ["Ga", 0.1667, 0.8333, 0.481], ["Ga", 0.0, 0.0, 0.481], ["Ga", 0.1667, 0.3333, 0.481], ["Ga", 0.3333, 0.6667, 0.481], ["Ga", 0.3333, 0.1667, 0.481], ["Ga", 0.5, 0.5, 0.481], ["Ga", 0.6667, 0.8333, 0.481], ["Ga", 0.5, 0.0, 0.481], ["Ga", 0.6667, 0.3333, 0.481], ["Ga", 0.8333, 0.6667, 0.481], ["Ga", 0.8333, 0.1667, 0.481], ["N", 0.1667, 0.6667, 0.4675], ["N", 0.3333, 1.0, 0.4675], ["N", 0.1667, 0.1667, 0.4675], ["N", 0.3333, 0.5, 0.4675], ["N", 0.5, 0.8333, 0.4675], ["N", 0.5, 0.3333, 0.4675], ["N", 0.6667, 0.6667, 0.4675], ["N", 0.8333, 1.0, 0.4675], ["N", 0.6667, 0.1667, 0.4675], ["N", 0.8333, 0.5, 0.4675], ["N", 0.0, 0.8333, 0.4675], ["N", 1.0, 0.3333, 0.4675], ["Ga", 0.1667, 0.6667, 0.4263], ["Ga", 0.3333, 1.0, 0.4263], ["Ga", 0.1667, 0.1667, 0.4263], ["Ga", 0.3333, 0.5, 0.4263], ["Ga", 0.5, 0.8333, 0.4263], ["Ga", 0.5, 0.3333, 0.4263], ["Ga", 0.6667, 0.6667, 0.4263], ["Ga", 0.8333, 1.0, 0.4263], ["Ga", 0.6667, 0.1667, 0.4263], ["Ga", 0.8333, 0.5, 0.4263], ["Ga", 0.0, 0.8333, 0.4263], ["Ga", 1.0, 0.3333, 0.4263], ["N", 0.0, 0.5, 0.4129], ["N", 0.1667, 0.8333, 0.4129], ["N", 0.0, 0.0, 0.4129], ["N", 0.1667, 0.3333, 0.4129], ["N", 0.3333, 0.6667, 0.4129], ["N", 0.3333, 0.1667, 0.4129], ["N", 0.5, 0.5, 0.4129], ["N", 0.6667, 0.8333, 0.4129], ["N", 0.5, 0.0, 0.4129], ["N", 0.6667, 0.3333, 0.4129], ["N", 0.8333, 0.6667, 0.4129], ["N", 0.8333, 0.1667, 0.4129], ["Ga", 0.0, 0.5, 0.3717], ["Ga", 0.1667, 0.8333, 0.3717], ["Ga", 0.0, 0.0, 0.3717], ["Ga", 0.1667, 0.3333, 0.3717], ["Ga", 0.3333, 0.6667, 0.3717], ["Ga", 0.3333, 0.1667, 0.3717], ["Ga", 0.5, 0.5, 0.3717], ["Ga", 0.6667, 0.8333, 0.3717], ["Ga", 0.5, 0.0, 0.3717], ["Ga", 0.6667, 0.3333, 0.3717], ["Ga", 0.8333, 0.6667, 0.3717], ["Ga", 0.8333, 0.1667, 0.3717], ["N", 0.1667, 0.6667, 0.3582], ["N", 0.3333, 1.0, 0.3582], ["N", 0.1667, 0.1667, 0.3582], ["N", 0.3333, 0.5, 0.3582], ["N", 0.5, 0.8333, 0.3582], ["N", 0.5, 0.3333, 0.3582], ["N", 0.6667, 0.6667, 0.3582], ["N", 0.8333, 1.0, 0.3582], ["N", 0.6667, 0.1667, 0.3582], ["N", 0.8333, 0.5, 0.3582], ["N", 0.0, 0.8333, 0.3582], ["N", 1.0, 0.3333, 0.3582], ["H", 0.3333, 1.0, 0.3368], ["H", 0.1667, 0.1667, 0.3368], ["H", 0.3333, 0.5, 0.3368], ["H", 0.5, 0.8333, 0.3368], ["H", 0.6667, 0.6667, 0.3368], ["H", 0.6667, 0.1667, 0.3368], ["H", 0.8333, 0.5, 0.3368], ["H", 0.0, 0.8333, 0.3368], ["H", 1.0, 0.3333, 0.3368], ["Ga", 0.9906, 0.4919, 0.9996], ["Ga", 0.1736, 0.8391, 0.9942], ["Ga", 0.9931, 0.0164, 0.9995], ["Ga", 0.1738, 0.3443, 0.9988], ["Ga", 0.3338, 0.6684, 0.005], ["Ga", 0.3216, 0.1624, 0.9959], ["Ga", 0.5153, 0.4951, 0.9979], ["Ga", 0.6583, 0.8236, 0.0016], ["Ga", 0.509, 0.0206, 0.9972], ["Ga", 0.6621, 0.3322, 0.0062], ["Ga", 0.8433, 0.6809, 0.0004], ["Ga", 0.8482, 0.1612, 0.9991], ["N", 0.1611, 0.663, 0.0118], ["N", 0.335, 0.0033, 0.0118], ["N", 0.1656, 0.175, 0.0133], ["N", 0.3471, 0.5066, 0.0129], ["N", 0.4976, 0.8417, 0.0126], ["N", 0.4908, 0.3219, 0.0148], ["N", 0.6704, 0.6645, 0.0143], ["N", 0.8217, 0.9899, 0.016], ["N", 0.683, 0.1738, 0.014], ["N", 0.8323, 0.5054, 0.0135], ["N", 0.0111, 0.8498, 0.0119], ["N", 0.0039, 0.3354, 0.0133], ["Ga", 0.1647, 0.6672, 0.0541], ["Ga", 0.3332, 0.0008, 0.0529], ["Ga", 0.1671, 0.1676, 0.054], ["Ga", 0.3353, 0.4994, 0.0544], ["Ga", 0.5009, 0.8364, 0.0545], ["Ga", 0.4964, 0.3311, 0.0552], ["Ga", 0.667, 0.6659, 0.0547], ["Ga", 0.8325, 0.9987, 0.0557], ["Ga", 0.6689, 0.1657, 0.0549], ["Ga", 0.8341, 0.502, 0.0551], ["Ga", 0.0032, 0.8375, 0.0533], ["Ga", 0.0005, 0.3331, 0.0543], ["N", 0.0, 0.5, 0.0681], ["N", 0.1667, 0.8333, 0.0681], ["N", 0.0, 0.0, 0.0681], ["N", 0.1667, 0.3333, 0.0681], ["N", 0.3333, 0.6667, 0.0681], ["N", 0.3333, 0.1667, 0.0681], ["N", 0.5, 0.5, 0.0681], ["N", 0.6667, 0.8333, 0.0681], ["N", 0.5, 0.0, 0.0681], ["N", 0.6667, 0.3333, 0.0681], ["N", 0.8333, 0.6667, 0.0681], ["N", 0.8333, 0.1667, 0.0681], ["Ga", 0.0, 0.5, 0.1093], ["Ga", 0.1667, 0.8333, 0.1093], ["Ga", 0.0, 0.0, 0.1093], ["Ga", 0.1667, 0.3333, 0.1093], ["Ga", 0.3333, 0.6667, 0.1093], ["Ga", 0.3333, 0.1667, 0.1093], ["Ga", 0.5, 0.5, 0.1093], ["Ga", 0.6667, 0.8333, 0.1093], ["Ga", 0.5, 0.0, 0.1093], ["Ga", 0.6667, 0.3333, 0.1093], ["Ga", 0.8333, 0.6667, 0.1093], ["Ga", 0.8333, 0.1667, 0.1093], ["N", 0.1667, 0.6667, 0.1227], ["N", 0.3333, 1.0, 0.1227], ["N", 0.1667, 0.1667, 0.1227], ["N", 0.3333, 0.5, 0.1227], ["N", 0.5, 0.8333, 0.1227], ["N", 0.5, 0.3333, 0.1227], ["N", 0.6667, 0.6667, 0.1227], ["N", 0.8333, 1.0, 0.1227], ["N", 0.6667, 0.1667, 0.1227], ["N", 0.8333, 0.5, 0.1227], ["N", 0.0, 0.8333, 0.1227], ["N", 1.0, 0.3333, 0.1227], ["Ga", 0.1667, 0.6667, 0.1639], ["Ga", 0.3333, 1.0, 0.1639], ["Ga", 0.1667, 0.1667, 0.1639], ["Ga", 0.3333, 0.5, 0.1639], ["Ga", 0.5, 0.8333, 0.1639], ["Ga", 0.5, 0.3333, 0.1639], ["Ga", 0.6667, 0.6667, 0.1639], ["Ga", 0.8333, 1.0, 0.1639], ["Ga", 0.6667, 0.1667, 0.1639], ["Ga", 0.8333, 0.5, 0.1639], ["Ga", 0.0, 0.8333, 0.1639], ["Ga", 1.0, 0.3333, 0.1639], ["N", 0.0, 0.5, 0.1774], ["N", 0.1667, 0.8333, 0.1774], ["N", 0.0, 0.0, 0.1774], ["N", 0.1667, 0.3333, 0.1774], ["N", 0.3333, 0.6667, 0.1774], ["N", 0.3333, 0.1667, 0.1774], ["N", 0.5, 0.5, 0.1774], ["N", 0.6667, 0.8333, 0.1774], ["N", 0.5, 0.0, 0.1774], ["N", 0.6667, 0.3333, 0.1774], ["N", 0.8333, 0.6667, 0.1774], ["N", 0.8333, 0.1667, 0.1774], ["Ga", 0.0, 0.5, 0.2185], ["Ga", 0.1667, 0.8333, 0.2185], ["Ga", 0.0, 0.0, 0.2185], ["Ga", 0.1667, 0.3333, 0.2185], ["Ga", 0.3333, 0.6667, 0.2185], ["Ga", 0.3333, 0.1667, 0.2185], ["Ga", 0.5, 0.5, 0.2185], ["Ga", 0.6667, 0.8333, 0.2185], ["Ga", 0.5, 0.0, 0.2185], ["Ga", 0.6667, 0.3333, 0.2185], ["Ga", 0.8333, 0.6667, 0.2185], ["Ga", 0.8333, 0.1667, 0.2185], ["N", 0.1667, 0.6667, 0.232], ["N", 0.3333, 1.0, 0.232], ["N", 0.1667, 0.1667, 0.232], ["N", 0.3333, 0.5, 0.232], ["N", 0.5, 0.8333, 0.232], ["N", 0.5, 0.3333, 0.232], ["N", 0.6667, 0.6667, 0.232], ["N", 0.8333, 1.0, 0.232], ["N", 0.6667, 0.1667, 0.232], ["N", 0.8333, 0.5, 0.232], ["N", 0.0, 0.8333, 0.232], ["N", 1.0, 0.3333, 0.232], ["H", 0.3333, 1.0, 0.2535], ["H", 0.1667, 0.1667, 0.2535], ["H", 0.3333, 0.5, 0.2535], ["H", 0.5, 0.8333, 0.2535], ["H", 0.6667, 0.6667, 0.2535], ["H", 0.6667, 0.1667, 0.2535], ["H", 0.8333, 0.5, 0.2535], ["H", 0.0, 0.8333, 0.2535], ["H", 1.0, 0.3333, 0.2535], ["N", 0.0255, 0.2103, 0.794], ["Y", 0.8828, 0.1844, 0.6528], ["La", 0.9814, 0.4254, 0.7034], ["Y", 0.5581, 0.8498, 0.6568], ["O", 0.5237, 0.1455, 0.7328], ["La", 0.681, 0.8302, 0.8709], ["N", 0.5346, 0.9011, 0.8969], ["Y", 0.9329, 0.6094, 0.843], ["O", 0.1696, 0.1262, 0.8465], ["N", 0.3517, 0.8333, 0.7898], ["Y", 0.2941, 0.7538, 0.893], ["O", 0.4334, 0.6159, 0.6803], ["N", 0.7705, 0.2613, 0.6806], ["O", 0.6805, 0.7832, 0.6307], ["Y", 0.6243, 0.3074, 0.8136], ["O", 0.5386, 0.2434, 0.9042], ["O", 0.0053, 0.0662, 0.629], ["N", 0.7863, 0.9806, 0.6829], ["Y", 0.8845, 0.8767, 0.6572], ["Y", 0.6021, 0.6093, 0.8151], ["O", 0.4916, 0.7313, 0.8334], ["N", 0.5603, 0.4575, 0.9613], ["N", 0.269, 0.1468, 0.9566], ["O", 0.806, 0.8747, 0.9134], ["La", 0.5872, 0.5295, 0.6704], ["O", 0.4557, 0.4756, 0.8978], ["La", 0.9934, 0.0642, 0.723], ["Y", 0.3446, 0.7271, 0.7497], ["O", 0.1569, 0.4964, 0.7389], ["O", 0.6228, 0.7836, 0.9638], ["O", 0.2032, 0.4053, 0.9616], ["N", 0.1912, 0.8263, 0.9549], ["La", 0.9578, 0.9733, 0.8119], ["O", 0.0092, 0.7839, 0.8148], ["O", 0.2311, 0.875, 0.7334], ["O", 0.7613, 0.2299, 0.7958], ["Y", 0.67, 0.0736, 0.7138], ["Y", 0.2458, 0.8486, 0.6526], ["O", 0.0132, 0.5109, 0.8057], ["N", 0.7164, 0.5232, 0.7873], ["Y", 0.6269, 0.4579, 0.8778], ["Y", 0.6519, 0.7204, 0.75], ["O", 0.687, 0.4166, 0.6283], ["La", 0.2739, 0.2814, 0.7975], ["La", 0.628, 0.1303, 0.8767], ["O", 0.2657, 0.9331, 0.892], ["N", 0.1036, 0.9748, 0.6856], ["Y", 0.9144, 0.561, 0.6453], ["Y", 0.272, 0.3295, 0.8683], ["La", 0.5989, 0.9484, 0.8031], ["Y", 0.3408, 0.0181, 0.77], ["Y", 0.357, 0.0258, 0.9354], ["Y", 0.3524, 0.3633, 0.9388], ["Y", 0.956, 0.3425, 0.7689], ["Y", 0.2397, 0.5179, 0.6505], ["La", 0.0379, 0.0303, 0.9324], ["O", 0.4974, 0.0868, 0.8329], ["Y", 0.0019, 0.6456, 0.9367], ["N", 0.6726, 0.068, 0.6245], ["La", 0.5721, 0.1976, 0.6526], ["N", 0.931, 0.1059, 0.9653], ["O", 0.3216, 0.091, 0.6299], ["O", 0.4164, 0.271, 0.6794], ["Y", 0.9433, 0.2796, 0.83], ["O", 0.9038, 0.8071, 0.7437], ["O", 0.8792, 0.4877, 0.7417], ["O", 0.2378, 0.1916, 0.7342], ["N", 0.3466, 0.7394, 0.6309], ["O", 0.8826, 0.1995, 0.7325], ["O", 0.4679, 0.2491, 0.7798], ["La", 0.3299, 0.4324, 0.7244], ["O", 0.5742, 0.8707, 0.7418], ["O", 0.5796, 0.5144, 0.7224], ["O", 0.1817, 0.4154, 0.8402], ["N", 0.4267, 0.5765, 0.7674], ["O", 0.1121, 0.3076, 0.679], ["O", 0.933, 0.4524, 0.9612], ["O", 0.1463, 0.2552, 0.9086], ["O", 0.768, 0.3793, 0.8519], ["O", 0.1814, 0.7141, 0.8522], ["O", 0.1152, 0.5628, 0.9115], ["Y", 0.2177, 0.1908, 0.6532], ["O", 0.1912, 0.0439, 0.7937], ["Y", 0.6932, 0.6612, 0.9381], ["Y", 0.686, 0.3269, 0.9392], ["N", 0.3223, 0.3942, 0.6251], ["O", 0.4707, 0.3869, 0.8371], ["O", 0.726, 0.8258, 0.7925], ["N", 0.0145, 0.4316, 0.6313], ["Y", 0.0113, 0.7629, 0.7078], ["La", 0.6822, 0.9875, 0.9392], ["La", 0.2512, 0.964, 0.8416], ["O", 0.801, 0.2293, 0.9167], ["O", 0.7802, 0.5363, 0.9145], ["O", 0.8755, 0.7184, 0.962], ["N", 0.7474, 0.6594, 0.8528], ["Y", 0.932, 0.6556, 0.7755], ["O", 0.1, 0.6565, 0.6789], ["Y", 0.327, 0.0828, 0.7079], ["O", 0.7914, 0.0535, 0.8437], ["Y", 0.0296, 0.3535, 0.9313], ["Y", 0.6348, 0.3808, 0.7472], ["Y", 0.2622, 0.6338, 0.8195], ["N", 0.5593, 0.1006, 0.9603], ["N", 0.8305, 0.6648, 0.6748], ["O", 0.0621, 0.7641, 0.6249], ["O", 0.4522, 0.9746, 0.6775]]}, "definitions": "The barrier for holes is the channel's valence edge less the insulator's, and that for electrons is the insulator's conduction edge less the channel's. By our own rule, the glass's valence edge passes over one filled level for every 20 anions, which in oxides usually puts it 0.2 to 0.7 eV under the highest, and with nitrogen can put it further. Its conduction edge passes over up to as many empty levels that are spread over fewer than ten atoms.", "run_times": ["r²SCAN and HSE06 on the channel's crystal (4 atoms): 11 s on 16 vCPUs (Intel Xeon).", "melt, quench and vibrations of the glass with PET-MAD, 6 runs (99 atoms): 1,028 to 2,848 s each on 4 vCPUs (AMD EPYC, Intel Xeon).", "r²SCAN relaxation of the glass in the DFT code, 6 runs (99 atoms): 327 to 787 s each on 16 vCPUs (AMD EPYC, Intel Xeon).", "levels of the glass in the DFT code, once with HSE06 and twice with dielectric-dependent PBE0, 6 runs (99 atoms): 274 to 554 s each on 16 vCPUs (AMD EPYC, Intel Xeon).", "melt and quench of the insulator on the channel with PET-MAD, 10 runs (275 atoms): 1,090 to 7,419 s each on 16 vCPUs (AMD EPYC).", "r²SCAN relaxation of the stack in the DFT code, 10 runs (365 atoms): 474 to 1,886 s each on 16 vCPUs (AMD EPYC, Intel Xeon)."]}